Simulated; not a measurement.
{"series": "desorption of a group V dimer, as the reaction changes (crystal: Ge; face: (001)-2×1; cover of the other sites: none; site: the two atoms of one dimer)", "what_changes": "the reaction", "about": "These values are gathered from the members' own records, and the series may have further members that aren't given here. A pair of members is compared in the methods that have both. The methods disagree on it if two put it in opposite orders, each by more than any stated margin, and it's otherwise too close to tell if one is within that margin. Signs are counted likewise. A percentage is null where the mean size is within the margin. Agreement between methods doesn't show that they're right.", "quantities": [{"quantity": "the largest rise on the whole way from the reactants to the products, any desorption included, in eV", "methods_and_checks": ["Plane-wave PAW DFT on slabs in the DFT code, with no zero-point terms. A learned potential proposed the structures, r²SCAN+rVV10 converged them, and any other method is a single point on those. This sort of step hasn't been checked against measurements. Where 17 of our saddles' energies from the gas were set against experiments, mostly for small molecules on silicon and metals, r²SCAN+rVV10 was off by 0.38 eV on average (70% of their mean size), and too low in 16. On the same structures the error was 0.30 eV (55%) in rev-vdW-DF2, 0.28 eV (51%) in RPBE. RPBE has no dispersion term, so can put a state that dispersion binds, as it does a large adsorbed molecule, far too high. The methods' agreement is therefore also counted without it."], "members": [{"member": "2 As (top layer) → As₂(g) + a dimer vacancy, at the two atoms of one dimer (bare As and bare As)", "note": "No saddle was found.", "r²SCAN+rVV10": 4.69, "HSE06-D3(BJ)": 5.03, "rev-vdW-DF2": 4.0, "RPBE": 3.31}, {"member": "2 Bi (top layer) → Bi₂(g) + a dimer vacancy, at the two atoms of one dimer (bare Bi and bare Bi)", "note": "No path was found."}, {"member": "2 P (top layer) → P₂(g) + a dimer vacancy, at the two atoms of one dimer (bare P and bare P)", "note": "No saddle was found. The program warned of one of its states in HSE06-D3(BJ).", "r²SCAN+rVV10": 4.29, "HSE06-D3(BJ)": 4.64, "rev-vdW-DF2": 3.42, "RPBE": 2.71}, {"member": "2 Sb (top layer) → Sb₂(g) + a dimer vacancy, at the two atoms of one dimer (bare Sb and bare Sb)", "note": "No path was found."}], "agreement": {"margin": 0.03, "all methods but RPBE": {"on_each_member's_sign": {"agree": 2, "disagree": 0}, "on_each_pair's_order": {"agree": 1, "disagree": 0}}, "all methods": {"on_each_member's_sign": {"agree": 2, "disagree": 0}, "on_each_pair's_order": {"agree": 1, "disagree": 0}}, "HSE06-D3(BJ) against r²SCAN+rVV10": {"on_each_member's_sign": {"agree": 2, "disagree": 0}, "on_each_pair's_order": {"agree": 1, "disagree": 0}, "mean_difference": 0.345, "mean_absolute_difference_as_percent_of_the_mean_size": 7.7, "mean_absolute_difference_in_changes_between_members_as_percent_of_their_mean_size": 2.5}, "rev-vdW-DF2 against r²SCAN+rVV10": {"on_each_member's_sign": {"agree": 2, "disagree": 0}, "on_each_pair's_order": {"agree": 1, "disagree": 0}, "mean_difference": -0.78, "mean_absolute_difference_as_percent_of_the_mean_size": 17.4, "mean_absolute_difference_in_changes_between_members_as_percent_of_their_mean_size": 45.0}, "RPBE against r²SCAN+rVV10": {"on_each_member's_sign": {"agree": 2, "disagree": 0}, "on_each_pair's_order": {"agree": 1, "disagree": 0}, "mean_difference": -1.48, "mean_absolute_difference_as_percent_of_the_mean_size": 33.0, "mean_absolute_difference_in_changes_between_members_as_percent_of_their_mean_size": 50.0}}}, {"quantity": "the reaction energy, in eV", "methods_and_checks": ["Plane-wave PAW DFT on slabs in the DFT code, with no zero-point terms. A learned potential proposed the structures, r²SCAN+rVV10 converged them, and any other method is a single point on those. This sort of step hasn't been checked against measurements. Where 17 of our saddles' energies from the gas were set against experiments, mostly for small molecules on silicon and metals, r²SCAN+rVV10 was off by 0.38 eV on average (70% of their mean size), and too low in 16. On the same structures the error was 0.30 eV (55%) in rev-vdW-DF2, 0.28 eV (51%) in RPBE. RPBE has no dispersion term, so can put a state that dispersion binds, as it does a large adsorbed molecule, far too high. The methods' agreement is therefore also counted without it."], "members": [{"member": "2 As (top layer) → As₂(g) + a dimer vacancy, at the two atoms of one dimer (bare As and bare As)", "r²SCAN+rVV10": 4.69, "HSE06-D3(BJ)": 5.03, "rev-vdW-DF2": 4.0, "RPBE": 3.31}, {"member": "2 Bi (top layer) → Bi₂(g) + a dimer vacancy, at the two atoms of one dimer (bare Bi and bare Bi)", "note": "The program warned of one of its states in HSE06-D3(BJ).", "r²SCAN+rVV10": 5.35, "HSE06-D3(BJ)": 5.94, "rev-vdW-DF2": 4.26, "RPBE": 3.26}, {"member": "2 P (top layer) → P₂(g) + a dimer vacancy, at the two atoms of one dimer (bare P and bare P)", "note": "The program warned of one of its states in HSE06-D3(BJ).", "r²SCAN+rVV10": 4.29, "HSE06-D3(BJ)": 4.64, "rev-vdW-DF2": 3.42, "RPBE": 2.71}, {"member": "2 Sb (top layer) → Sb₂(g) + a dimer vacancy, at the two atoms of one dimer (bare Sb and bare Sb)", "note": "The program warned of one of its states in HSE06-D3(BJ).", "r²SCAN+rVV10": 5.36, "HSE06-D3(BJ)": 5.92, "rev-vdW-DF2": 4.27, "RPBE": 3.35}], "agreement": {"margin": 0.03, "all methods but RPBE": {"on_each_member's_sign": {"agree": 4, "disagree": 0}, "on_each_pair's_order": {"agree": 5, "disagree": 0, "too_close_to_tell": 1}}, "all methods": {"on_each_member's_sign": {"agree": 4, "disagree": 0}, "on_each_pair's_order": {"agree": 4, "disagree": 1, "too_close_to_tell": 1}}, "HSE06-D3(BJ) against r²SCAN+rVV10": {"on_each_member's_sign": {"agree": 4, "disagree": 0}, "on_each_pair's_order": {"agree": 5, "disagree": 0, "too_close_to_tell": 1}, "mean_difference": 0.46, "mean_absolute_difference_as_percent_of_the_mean_size": 9.3, "mean_absolute_difference_in_changes_between_members_as_percent_of_their_mean_size": 24.8}, "rev-vdW-DF2 against r²SCAN+rVV10": {"on_each_member's_sign": {"agree": 4, "disagree": 0}, "on_each_pair's_order": {"agree": 5, "disagree": 0, "too_close_to_tell": 1}, "mean_difference": -0.935, "mean_absolute_difference_as_percent_of_the_mean_size": 19.0, "mean_absolute_difference_in_changes_between_members_as_percent_of_their_mean_size": 36.7}, "RPBE against r²SCAN+rVV10": {"on_each_member's_sign": {"agree": 4, "disagree": 0}, "on_each_pair's_order": {"agree": 4, "disagree": 1, "too_close_to_tell": 1}, "mean_difference": -1.77, "mean_absolute_difference_as_percent_of_the_mean_size": 35.9, "mean_absolute_difference_in_changes_between_members_as_percent_of_their_mean_size": 66.1}}}]}